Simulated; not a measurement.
{"formula": "Ag2CdSiS4", "space_group": "Pmn2_1", "property": "point defect", "of": {"defect": "In on Cd's site"}, "method": {"name": "r²SCAN supercell at one k-point, searched from several starting structures in PBEsol, corrected for its size, and set against HSE06's band edges", "program": "VASP 6.6.1, with our DFT code for the band edges and the permittivity, and pydefect 0.10.1 for the correction", "known_error": "Twenty donors' levels were 0.15 eV from measured ones on average, but the seven deeper than 0.1 eV were 0.4 off and the worst 1.4; formation energies were 0.5 eV off for Schottky and Frenkel pairs, nearly all in halides, and a like calculation of neutral oxygen vacancies was 0.8 eV off."}, "notes": ["Charges from +1 to −1 were calculated, in a supercell of 48 atoms whose images lie 9.7 Å apart. There, at one mean-value k-point, away from Γ, VASP relaxed eight defect structures with PBEsol, and then, with r²SCAN, the best at each charge that the defect held. A relaxation stops, often at its first step in the second functional, once it is predicted to gain under 4 meV more in the first or 8 meV in the second, and that gain is counted. One that runs out of steps may have up to 50 meV left. The size correction (after Kumagai and Oba) uses a static permittivity of 8.1 to 9.3 by axis.", "Only the nearest neighbours are listed, so longer bonds may be left out.", "The remaining notes are on the crystal's structure and ground state.", "r²SCAN puts Cu's and Ag's filled d levels too high, so such a compound's gap is typically 0.6 to 1.1 eV too narrow, and can close."], "caution": "Some of these results are doubtful; see the notes after them.", "values": {"host_band_gap_eV": 2.2, "stable_charges": null, "transition_levels": [{"charges": "+1/0", "above_valence_band_eV": null, "below_conduction_band_eV": null}, {"charges": "0/-1", "above_valence_band_eV": null, "below_conduction_band_eV": null}], "formation_energy_with_fermi_level_at_valence_band_top_eV": {"+1": -0.6, "0": null, "-1": 2.82}, "formation_energy_with_fermi_level_in_mid_gap_eV": null, "growth_for_these_energies": {"favours_the_defect": "most", "chemical_potentials_from_elements_at_0_K_eV": {"In": -1.05, "Cd": -1.0}, "in_equilibrium_with": ["elemental Ag", "solid Ag₂In₂SiS₆ from the Materials Project", "solid SiS₂ from the Materials Project"]}, "unpaired_electrons": {"+1": 0, "0": 1, "-1": 0}}, "structure": {"cell": {"a": 7.649, "b": 7.043, "c": 6.607}, "sites": [["Ag", "4b", 0.2397, 0.1732, 0], ["Cd", "2a", 0, 0.3631, 0.4813], ["Si", "2a", 0, 0.6766, 0.9833], ["S", "2a", 0, 0.3945, 0.8677], ["S", "2a", 0, 0.6814, 0.3056], ["S", "4b", 0.2263, 0.828, 0.8799]], "relaxed_in": "r²SCAN", "starting_structure": "a calculated one from the Materials Cloud three-dimensional crystals database, as copied in the data set Massive Atomic Diversity"}, "ground_state": {"method": "r²SCAN", "program": "our DFT code", "energy_above_hull_meV_per_atom": 0, "magnetic_order": "none"}, "notes_on_the_results": {"notes": ["Aligned by the mean electrostatic potential, HSE06's valence-band top lies 0.50 eV below r²SCAN's, and its conduction-band bottom 0.20 eV above r²SCAN's, whose gap is 1.51 eV with the supercell's settings. Unless it is said below, a deep level stays put while those edges move, so its depth changes by that edge's shift.", "The charges' crossing (+1/−1) lies 1.71 eV above the valence-band top.", "At a charge of +1, it has 4 S at 2.46 to 2.52 Å, where Cd had 4 S at 2.53 to 2.58 Å. At a charge of −1, it has 4 S at 2.95 to 2.99 Å and 1 Ag at 3.36 Å, where Cd had 4 S at 2.53 to 2.58 Å, and lies 0.3 Å off the site. At a charge of 0 the defect has the localised electron. 38% of its orbital is on one In, with 44% in all on four S nearby. The In's 4 bonds to S, of 2.46 to 2.52 Å, lengthen by 0.20 Å.", "The following capture's numbers are only for information, and aren't settled, since the energy of one of its two charges isn't. At a charge of 0 the defect can capture a hole from the valence-band top, which frees 1.54 eV. The atoms then move, by 3.9 amu^½ Å in mass-weighted distance, and give 0.63 eV to phonons, so the emission peaks at 0.90 eV. Of that relaxation, 0.10 eV is the correction for the cell's size, mostly for the ions' polarisation beyond it. The motion and its forces are only those within the cell. By the forces that set off that motion, the phonons' mean energy is 32 meV, and so the Huang–Rhys factor is 20. That makes the band 0.33 eV wide at half its height in the cold, and 0.45 eV at 300 K. The two states' parabolas cross 0.32 eV up, which is the classical barrier to capture without light. Any error in HSE06's gap passes into these energies.", "At a charge of 0 the electron is loosely trapped. In our tests such ones came out up to 1.1 eV deeper than in HSE06, so that charge's energy and levels aren't settled. That charge may be the lowest in mid-gap, so the energy there isn't settled.", "These numbers aren't settled, and are only for information. The charges that came out stable are +1, 0 and −1. With the Fermi level at the valence-band top, the formation energy came out at 0.94 eV at a charge of 0. A localised carrier's energy is from an orbital of the distorted cell without it, and moves with its band edge from r²SCAN to HSE06. Counted from the valence-band top, the runs put the level (+1/0) at 1.53 eV and the level (0/−1) at 1.89 eV. In mid-gap the formation energy came out at 0.50 eV.", "With the Fermi level less than 0.60 eV above the valence-band top its energy is below zero, so it would form until it had pushed the Fermi level back."]}, "run_times": {"this_property": ["Our DFT code, r²SCAN single point (16 atoms, 36 k-points): 16 s on 4 vCPUs (AMD EPYC).", "Our DFT code, HSE06 single point (16 atoms, 36 k-points): 73 s on 16 vCPUs (AMD EPYC).", "Our DFT code, r²SCAN single point with band energies (16 atoms, 54 k-points, bands at 4 k-points): 20 s on 4 vCPUs (AMD EPYC).", "Our DFT code, r²SCAN DFPT Γ-point phonons, permittivity and Born charges with their ground state (16 atoms, 48 k-points, further k-points of its own for the field's response): 98 s on 16 vCPUs (AMD EPYC).", "pydefect, finite-size charge corrections, 15 runs: 2 to 3 s each on 4 vCPUs, summing to 35 s.", "Its runs, timed or not, include those on the perfect crystal, and any on an element, but not those behind its hull of competing phases."]}}